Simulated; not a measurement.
{"material": "rutile TiO₂ with 4 Al for Ti and 4 Sb for Ti in 8 formula units, in the lowest arrangement found, stress-free", "wanted": "its permittivity, soft modes and gap, as a capacitor's dielectric", "series": ["rutile TiO₂ with 4 Al for Ti in 8 formula units, made neutral, in the lowest arrangement found, stress-free: what makes it neutral changes", "rutile TiO₂ with 4 Al for Ti and 4 M for Ti in 8 formula units, in the lowest arrangement found, stress-free: M changes", "rutile TiO₂ with n times 1 Al for Ti and 1 Sb for Ti, in the lowest arrangement found, stress-free: the share changes", "rutile TiO₂ with 4 M for Ti and 4 Sb for Ti in 8 formula units, in the lowest arrangement found, stress-free: M changes"], "method": "Plane-wave PAW DFT in VASP 6.6.1 (a patched build, r10), at 0 K and without spin, in a neutral periodic cell, Al₄Sb₄O₁₆. It has a cutoff of 600 eV, mostly the GW potentials, a correction for Pulay stress, and 16 k-points, moved a quarter of a step off Γ. The learned potential PET-MAD relaxed all 7 distinct arrangements of the added and missing atoms. It then searched for distortions from 188 shaken starts, and PBEsol relaxed its lowest 2 minima and went on from the lowest. The arrangements had two searches, of which the second and longer favoured symmetric ones, and replaced the first only if PBEsol put it 3 meV per formula unit lower. As the cell repeats, its added Al and Sb atoms form an endless network of sites under 4.7 Å apart. Each functional relaxed the atoms and the lattice itself, and went on downhill wherever a vibration at Γ was unstable, alone or with a strain, whose stiffness was taken from the learned potential. So only distortions with this cell's period were tried. Force constants are by central differences: along all 69 directions in PBEsol, and along the soft and polar ones (7 in r²SCAN+rVV10 and 9 in the LDA) in the others, with PBEsol's between the rest. Optical permittivities and Born charges are by perturbation theory, which VASP doesn't have for meta-GGAs. So each permittivity that is labelled r²SCAN+rVV10 has that functional's structure and forces, but PBEsol's optical part and Born charges on that structure. For fields of 1 MV/cm, the atoms are relaxed at fixed strain under the field's forces on their zero-field Born charges, with the symmetry that the field leaves. Gaps are on a finer mesh through Γ. A hybrid's is for the r²SCAN+rVV10 structure, as PBEsol's gap there plus the hybrid's change from it on a coarse mesh. The dielectric-dependent hybrid is PBE0 with its share of exact exchange set to 1 over PBEsol's mean optical permittivity there.", "definitions": "Permittivities are relative and at fixed strain, for one domain with classical ions at 0 K, and have no part from moving walls, hopping defects or carriers. a, b and c are the conventional axes of the ideal rutile structure, as this cell deforms them. Where it shears them, values along a, b and c are along the three perpendicular directions that lie nearest to them. A mean is a third of the trace. A numerical range is for every force constant being 0.1 eV/Å² stiffer or softer, and a permittivity is given as over a value where a direction that carries a dipole is too flat to resolve. The permittivity between two fields is the change in electric displacement over the change in field, each applied to the relaxed cell. An axis's soft mode is the lowest transverse vibration that gives at least a tenth of the ions' permittivity along it, or else the one that gives most. Where several give about a tenth, a slight change in the forces can change which that is. A negative frequency is an imaginary one. A polar distortion is one that allows a polarisation which the ions on their ideal sites wouldn't, and may be only a dopant's off-centring. Shifts are from the nearest ideal sites, less the anions' mean shift. Their polarisation has no part from the electrons, and includes that of the atoms that move around a dopant or vacancy, which isn't ferroelectricity. Space groups hold within 0.012 Å, and coordinations are Hoppe's effective ones. A cell's framework is the bonds of the cations on Ti's sites, up to 1.3 times each one's mean length. The cell counts as its phase while it keeps most of the ideal framework's bonds, gains few others, and keeps roughly its shape, so it may be tilted, distorted, or rebuilt around a dopant.", "known_errors": ["Against measurements, where the first method is judged by marks that were set beforehand. In these checks alone, a cell with any polar distortion counts as having a 1/ε of 0, since none of the measured crystals is ferroelectric.", "1/ε of rutile, anatase, SnO₂ and GeO₂ at room temperature, in r²SCAN+rVV10, PBEsol and the LDA: 7 values are off by a mean 27%, 31% and 21%, or with signs −23%, −31% and −19% (mark 20%). That misses.", "1/ε of rutile, titanates and BaZrO₃ under 50 K, in r²SCAN+rVV10, PBEsol and the LDA: 6 values are off by a mean 32%, 49% and 31%, or with signs −27%, −49% and −2.7% (mark 20%). That misses.", "1/ε between undoped oxides or their axes, in r²SCAN+rVV10, PBEsol and the LDA: 20 changes are off by 23%, 24% and 26% of their mean size (mark 50%); the sign is right in 20, 20 and 20 of 20 (mark 80%). That passes. Scored again afterwards, with each polar cell's own permittivity: 20 changes are off by 24%, 26% and 26% of their mean size; the sign is right in 20, 19 and 20 of 20.", "1/ε with doping or alloying, in rutile, perovskites and MgO, where Al in rutile has only a sign, in r²SCAN+rVV10, PBEsol and the LDA: 7 changes are off by 132%, 122% and 136% of their mean size (mark 50%); the sign is right in 8, 5 and 7 of 10 (mark 80%). That misses. Scored again afterwards, with each polar cell's own permittivity: 7 changes are off by 62%, 72% and 63% of their mean size; the sign is right in 8, 6 and 7 of 10.", "SrTiO₃'s permittivity between ±1 MV/cm at room temperature, from a fit that is probably extrapolated, and which of two directions in rutile a field lowers more, in r²SCAN+rVV10, PBEsol and the LDA: 1 value is off by 39%, 54% and 17%, or with signs 39%, 54% and 17% (mark 30%); the sign is right in 1, 1 and 1 of 1 (mark 100%). That misses.", "Undoped oxides' soft modes at room temperature, in r²SCAN+rVV10, PBEsol and the LDA: 11 values are off by a mean 17%, 27% and 15%, or with signs −14%, −27% and −9% (mark 15%). That misses.", "Undoped oxides' lattice constants at room temperature, in r²SCAN+rVV10, PBEsol and the LDA: 12 values are off by a mean 0.2%, 0.3% and 1.2%, or with signs −0.2%, −0.3% and −1.2% (mark 0.5%). That passes.", "Undoped oxides' optical permittivity, which for the first method is PBEsol's on its structure, in r²SCAN+rVV10, PBEsol and the LDA: 7 values are off by a mean 15%, 16% and 15%, or with signs 15%, 16% and 15% (mark 10%). That misses.", "Undoped oxides' gaps, mostly optical ones, in HSE06, the dielectric-dependent hybrid, r²SCAN+rVV10, PBEsol and the LDA: 18 values are off by a mean 8%, 6%, 29%, 42% and 40%, or with signs −2.6%, 3.0%, −29%, −42% and −40% (mark 10%); 11 changes are off by 38%, 20%, 38%, 48% and 43% of their mean size (mark 50%); the sign is right in 10, 11, 10, 9 and 10 of 11 (mark 80%). That passes.", "Undoped rutile TiO₂ is much too soft here. Its permittivity in r²SCAN+rVV10 is about 270 along a and 440 along c, against a measured 90 and 167 at room temperature, and 115 and 251 at 4 K (Samara and Peercy). So it probably turns polar too readily with strain or dopants. In PBEsol even the stress-free crystal distorts, by its vibration at (½, ½, ¼), which the real one doesn't.", "A ferroelectric cell's permittivity is that of one frozen domain. So a dopant or strain that makes it more polar can lower it here, and yet raise it at room temperature, by bringing the Curie point nearer. No such permittivity has a check against measurements.", "A finer k-mesh moved a soft mode's force constant by up to 0.1 eV/Å² in rutile, anatase and SrTiO₃, which is about 3% of a permittivity of 100, and 30% of one of 1,000. Equivalent axes can differ by as much. Four cases were repeated whole on finer meshes, which moved their gaps by under 1%.", "In the first 63 repeats in Quantum ESPRESSO, with other potentials, PBEsol's 1/ε differed by a median 3%. Soft crystals differed more: KTaO₃'s permittivity was about 330 here and 2,500 there, and BaO's 109 and 75.", "A doped cell is one arrangement, and not an average over them. So the arrangement, and the cell's shape, can decide the sign of a change, and of a trend with the share.", "The learned potential slightly favours polar forms. Of the first 135 cells that were searched again from another seed, two ended lower, by 1 and 4 meV per formula unit. "], "static_permittivity_along_a_b_c": {"r²SCAN+rVV10": [11.3, 11.3, 9.3], "PBEsol": [12.3, 12.3, 9.65], "LDA": [11.7, 11.7, 9.32]}, "mean_static_permittivity": {"r²SCAN+rVV10": 10.6, "PBEsol": 11.4, "LDA": 10.9}, "optical_permittivity_along_a_b_c": {"PBEsol on the r²SCAN+rVV10 structure": [4.01, 4.01, 4.26], "PBEsol": [4.09, 4.09, 4.34], "LDA": [3.98, 3.98, 4.24]}, "along b (the most polarisable axis in PBEsol)": {"static_permittivity's_numerical_range": {"r²SCAN+rVV10": [11.3, 11.4], "PBEsol": [12.2, 12.4], "LDA": [11.6, 11.8]}, "permittivity_between_fields_of_±1_MV_per_cm": {"r²SCAN+rVV10": 11.4, "PBEsol": 12.3, "LDA": 11.7}, "polarisation_gained_in_each_field_uC_per_cm2": {"r²SCAN+rVV10": [0.92, 0.92], "PBEsol": [1.0, 1.0], "LDA": [0.95, 0.95]}, "energy_stored_in_each_field_J_per_cm3": {"r²SCAN+rVV10": [0.46, 0.46], "PBEsol": [0.5, 0.5], "LDA": [0.47, 0.47]}}, "soft_mode_along_a_b_c_per_cm": {"r²SCAN+rVV10": [252, 252, 520], "PBEsol": [239, 239, 507], "LDA": [203, 203, 523]}, "its_share_of_the_ions'_permittivity": {"r²SCAN+rVV10": [0.11, 0.11, 0.9], "PBEsol": [0.13, 0.13, 0.89], "LDA": [0.11, 0.11, 0.88]}, "the_cell's_lowest_and_highest_optical_vibration_per_cm": {"PBEsol": [119, 785]}, "gap_eV": {"r²SCAN+rVV10": 2.53, "PBEsol": 1.63, "LDA": 1.86, "HSE06": 3.69, "dielectric-dependent hybrid": 4.38}, "dielectric-dependent_hybrid's_share_of_exact_exchange": 0.244, "space_group": {"r²SCAN+rVV10": "P-42_1m", "PBEsol": "P-42_1m", "LDA": "P-42_1m"}, "a_b_c_A": {"r²SCAN+rVV10": [4.529, 4.529, 2.977], "PBEsol": [4.552, 4.552, 2.993], "LDA": [4.511, 4.511, 2.974]}, "angles_deg": {"r²SCAN+rVV10": [90.0, 90.0, 90.0], "PBEsol": [90.0, 90.0, 90.0], "LDA": [90.0, 90.0, 90.0]}, "volume_per_formula_unit_A3": {"r²SCAN+rVV10": 30.53, "PBEsol": 31.01, "LDA": 30.26}, "what_explains_them_in_r²SCAN+rVV10": {"by_element": {"Al": {"mean_bond_A": 1.916, "shortest_bond_A": 1.9, "coordination": 6.0, "largest_shift_A": 0.04, "mean_PBEsol_born_charge_along_a_b_c_e": [2.99, 2.99, 3.61]}, "Sb": {"mean_bond_A": 1.976, "shortest_bond_A": 1.943, "coordination": 6.0, "largest_shift_A": 0.08, "mean_PBEsol_born_charge_along_a_b_c_e": [4.86, 4.86, 4.66]}, "O": {"largest_shift_A": 0.06, "mean_PBEsol_born_charge_along_a_b_c_e": [-1.96, -1.96, -2.07]}}, "framework's_bonds": {"ideal": 48, "lost": 0, "new": 0}, "valence_edge": {"over_the_mean_potential_at_the_oxygen_cores_eV": 122.93, "elements'_shares": {"O": 0.99}}, "conduction_edge": {"over_the_mean_potential_at_the_oxygen_cores_eV": 125.46, "elements'_shares": {"O": 0.5, "Sb": 0.43, "Al": 0.07}}}, "changes": {"from": "rutile TiO₂, stress-free", "1000 over the mean static permittivity": {"r²SCAN+rVV10": 90.8, "PBEsol": 85.6, "LDA": 87.7, "methods_agree_on_the_sign": "yes"}, "the permittivity between fields of ±1 MV/cm along the most polarisable axis": {"r²SCAN+rVV10": -292.6, "PBEsol": -402.7, "LDA": -260.3, "methods_agree_on_the_sign": "yes"}, "the gap, in eV": {"r²SCAN+rVV10": 0.32, "PBEsol": -0.24, "LDA": 0.02, "HSE06": 0.29, "dielectric-dependent hybrid": 1.38, "methods_agree_on_the_sign": "no"}}, "r²SCAN+rVV10_structure": {"cell_A": [[4.529, 4.529, 0.0], [4.529, -4.529, 0.0], [-4.529, 0.0, -5.955]], "fractional_positions": {"Al": "0.3717 0.8717 0.7433; 0.8717 0.3717 0.7433; 0.2533 0.2533 0.5067; 0.7533 0.7533 0.5067", "Sb": "0.1314 0.6314 0.2627; 0.6314 0.1314 0.2627; 0.9936 0.9936 0.9873; 0.4936 0.4936 0.9873", "O": "0.3711 0.1709 0.7422; 0.3711 0.5713 0.7422; 0.0537 0.7539 0.5078; 0.4541 0.7539 0.5078; 0.1272 0.3166 0.2544; 0.1272 0.9379 0.2544; 0.1871 0.4978 0.9956; 0.8711 0.0713 0.7422; 0.8711 0.6709 0.7422; 0.5537 0.2539 0.5078; 0.9541 0.2539 0.5078; 0.6272 0.4379 0.2544; 0.3084 0.9978 0.9956; 0.6871 0.9978 0.9956; 0.6272 0.8166 0.2544; 0.8084 0.4978 0.9956"}}, "run_times": ["a search with the learned potential PET-MAD, 4 runs (24 atoms): 59 to 116 s each on 16 vCPUs (AMD EPYC, Intel Xeon).", "a search with the learned potential PET-MAD, 4 runs (24 atoms): 97 to 154 s each on 32 vCPUs (AMD EPYC, Intel Xeon).", "PBEsol relaxation in VASP, 11 runs (24 atoms): 54 to 308 s each on 16 vCPUs (AMD EPYC).", "PBEsol forces on displaced atoms in VASP, 3 runs (24 atoms): 518 to 1,071 s each on 16 vCPUs (AMD EPYC).", "r²SCAN+rVV10 relaxation in VASP, 4 runs (24 atoms): 331 to 757 s each on 16 vCPUs (AMD EPYC).", "PBEsol permittivity and Born charges by perturbation theory in VASP, 3 runs (24 atoms): 624 to 1,452 s each on 16 vCPUs (AMD EPYC, Intel Xeon).", "r²SCAN+rVV10 forces on displaced atoms in VASP, 4 runs (24 atoms): 409 to 494 s each on 16 vCPUs (AMD EPYC, Intel Xeon).", "r²SCAN+rVV10 relaxation under constant forces in VASP (24 atoms): 680 s on 16 vCPUs (AMD EPYC).", "r²SCAN+rVV10 levels on a fine mesh in VASP (24 atoms): 606 s on 16 vCPUs (AMD EPYC).", "PBEsol relaxation under constant forces in VASP (24 atoms): 124 s on 16 vCPUs (AMD EPYC).", "PBEsol levels on a fine mesh in VASP, 5 runs (24 atoms): 153 to 226 s each on 16 vCPUs (AMD EPYC).", "LDA relaxation in VASP, 4 runs (24 atoms): 45 to 216 s each on 16 vCPUs (AMD EPYC, Intel Xeon).", "LDA forces on displaced atoms in VASP, 3 runs (24 atoms): 99 to 391 s each on 16 vCPUs (AMD EPYC, Intel Xeon).", "LDA permittivity and Born charges by perturbation theory in VASP (24 atoms): 909 s on 16 vCPUs (Intel Xeon).", "LDA relaxation under constant forces in VASP (24 atoms): 109 s on 16 vCPUs (AMD EPYC).", "LDA levels on a fine mesh in VASP (24 atoms): 174 s on 16 vCPUs (AMD EPYC).", "HSE06 single point in VASP, 4 runs (24 atoms): 480 to 518 s each on 32 vCPUs (AMD EPYC).", "dielectric-dependent hybrid single point in VASP (24 atoms): 554 s on 32 vCPUs (AMD EPYC)."]}